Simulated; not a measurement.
{"formula": "Ba2Mo3As3", "space_group": "P-6m2", "property": "relaxed structure and formation energy", "method": {"name": "r²SCAN", "program": "dft", "known_error": "On compounds other than oxides and halides in our tests, it missed measured formation enthalpies by 0.06 eV per atom and volumes by 1.6% on average. Its competing phases and elements may have used any of our builds. Put on one zero, their energies agreed within 0.13 meV per atom in nine of ten, but about one magnetic run in fifty ended in another state."}, "notes": ["A learned potential took the relaxation's first steps, and DFT finished it. No distortion of lower symmetry was looked for, except any that an order of spins or orbitals brings, so the crystal may be unstable against one.", "The hull is built from a list of measured and predicted phases of these elements, in the same method. Most of those were relaxed by a learned potential and then loosely by DFT, which in a few left the potential's cell as it was.", "In our tests the cohesive energies of 22 transition metals missed by 0.4 eV per atom on average, and a compound carries its elements' errors in proportion.", "The states at the Fermi level are averaged over about 0.1 eV.", "A label such as Ba1 counts that element's sites, in the structure's order.", "The formation energy is relative to bcc Ba, bcc Mo and black As (not its usual form).", "Our list of phases has no other structure of this formula, so none was compared."], "structure": {"cell": {"a": 9.979, "c": 4.508}, "sites": [["Ba", "1a", 0, 0, 0], ["Ba", "3k", 0.2051, 0.7949, 0.5], ["Mo", "3j", 0.7571, 0.2429, 0], ["Mo", "3k", 0.5783, 0.4217, 0.5], ["As", "3j", 0.4877, 0.5123, 0], ["As", "3k", 0.8476, 0.1524, 0.5]], "relaxed_in": "r²SCAN", "before_relaxation": {"source": "a guess, made by putting other elements into another crystal's structure, and relaxing or resizing it with learned potentials", "space_group": "P-6m2", "cell": {"a": 9.974, "c": 4.506}, "sites": [["Ba", "1a", 0, 0, 0], ["Ba", "3k", 0.2032, 0.7968, 0.5], ["Mo", "3j", 0.7583, 0.2417, 0], ["Mo", "3k", 0.5777, 0.4223, 0.5], ["As", "3j", 0.4883, 0.5117, 0], ["As", "3k", 0.8462, 0.1538, 0.5]]}}, "values": {"formation_energy_eV_per_atom": -0.798, "energy_above_hull_meV_per_atom": 0, "cohesive_energy_eV_per_atom": 4.49, "band_gap_eV": 0.0, "states_at_fermi_level_per_eV_per_atom": 0.12, "unenhanced_sommerfeld_coefficient_mJ_per_K2_per_mol_of_atoms": 0.27, "density_g_per_cm3": 6.73, "volume_Å3_per_atom": 24.29, "magnetic_order": "none", "dimensions_of_bonding": 3, "is_polar": false, "nearest_neighbours_Å": {"Mo–Mo": 2.65, "Mo–As": 2.68, "Ba–As": 3.19}, "neighbours": {"Ba1": "6 As at 3.47 Å [BaAs₆ trigonal prism]", "Ba2": "6 As (2 at 3.19 and 4 at 3.35 Å) [distorted BaAs₆ trigonal prism]", "Mo1": "4 As (2 at 2.68 and 2 at 2.74 Å) and 6 Mo (2 at 2.71 and 4 at 2.73 Å)", "Mo2": "6 Mo (2 at 2.65 and 4 at 2.73 Å) and 4 As (2 at 2.71 and 2 at 2.74 Å)", "As1": "4 Mo (2 at 2.68 and 2 at 2.74 Å) and 4 Ba at 3.35 Å", "As2": "4 Mo (2 at 2.71 and 2 at 2.74 Å) and 4 Ba (2 at 3.19 and 2 at 3.47 Å)"}, "shortest_distances_of_other_pairs_Å": {"Ba–Mo": 3.67, "Ba–Ba": 3.84}, "lowest_mixture_of_other_formulas": [{"formula": "BaAs", "space_group": "P-62m", "share_of_atoms": 0.5, "formation_energy_eV_per_atom": -1.3, "structure_is_by_analogy": true}, {"formula": "Mo5As4", "space_group": "I4/m", "share_of_atoms": 0.281, "formation_energy_eV_per_atom": -0.315, "structure_is_from": "the Materials Project"}, {"formula": "Mo", "share_of_atoms": 0.219}], "energy_above_that_mixture_meV_per_atom": -59}, "notes_on_the_results": {"notes": ["Through its 6 As, Ba1 shares faces with 2 Ba, edges with 6 Ba and 3 Mo, and corners with 18 Mo. Through its 6 As, Ba2 shares faces with 2 Mo, edges with 6 Ba and 4 Mo, and corners with 6 Ba (Ba–As–Ba 124 to 149°) and 10 Mo. Through its 4 As, Mo1 shares edges with 5 Ba and 4 Mo, and corners with 6 Ba and 4 Mo (Mo–As–Mo 61 to 110°). Through its 4 As, Mo2 shares faces with 2 Ba, edges with 4 Mo, and corners with 10 Ba and 4 Mo (Mo–As–Mo 59 to 110°).", "The relaxed crystal is itself among the listed phases, one built by analogy with a form of K₂Mo₃As₃.", "No lower state came from starting with parallel spins.", "Its electrons could fill whole bands, but these overlap the next by at least 0.83 eV."]}, "run_times": {"relaxation_and_ground_state": ["The learned potential PET-MAD, first guess at the structure, which DFT may not use (16 atoms): 10 s on 4 vCPUs (AMD EPYC).", "r²SCAN single point, 5 runs (16 atoms): from 14 s (128 k-points, light settings) to 29 s (128 k-points, spin-polarised, light settings) on 4 vCPUs (AMD EPYC), summing to 1.9 min.", "r²SCAN relaxation (16 atoms, 128 k-points, 5 steps): 13 s on 16 vCPUs (AMD EPYC).", "r²SCAN single point with band energies (16 atoms, 144 k-points, bands at 88 k-points): 15 s on 16 vCPUs (AMD EPYC).", "Together these used 16 vCPU-minutes."]}}